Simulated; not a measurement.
{"defect": "a dangling bond on Ga, backed by three As", "passivant": "H", "place": "0.9 Å into the GaAs from interface 2, the lower (110) face of GaAs under HfO₂", "stack": "HfO₂ on GaAs(110)", "series": ["one dangling bond's passivants (at H104, a dangling bond on Ga, backed by three As) in a stack of HfO₂ on GaAs(110), by the passivant", "H on the dangling bonds in a stack of HfO₂ on GaAs(110)"], "model": "The clean cell has 217 atoms and is 11.3 × 12.0 Å in the plane. It repeats 16 Å of GaAs and 11 Å of amorphous HfO₂, with no vacuum. The cell is a periodic stack of 16 Å of GaAs(110), at its own r²SCAN lattice in the plane, and 11 Å of amorphous HfO₂, of about 9.7 g/cm³. The channel's two faces have 10 As–Hf, 10 Ga–O, 2 Ga–H and 2 As–H bonds. The film has just enough oxygen to close every shell. The learned potentials NEP89 and PET-MAD melted the film and cooled it over about 160 ps, with restraints that kept the faces' chosen bonds, the layers and a small dipole, and kept it from crystallising. It was chosen from several such quenches for a clean gap and a weak field in the channel, in r²SCAN. r²SCAN made and undid 12 defects in it, to let it settle, and relaxed its atoms and its period. A real interface has many local structures, and this is only one model. Its faces' As was allowed to bond to the film's metal but not to O, which sets a large dipole. One As atom there is threefold. In HSE06 the film's bands, and probably its defects' levels with them, lie 1.1 eV lower against the channel than on a cation-terminated (001) face, and the barrier for electrons is 1.0 eV in place of 2.1.", "method": "Plane-wave PAW DFT in our DFT code, with waves that fade out about a cutoff of 510 eV and end at 561, the one k-point (¼, ¼, ¼) and 0.01 eV of Gaussian smearing. The meta-GGA r²SCAN and the screened hybrid HSE06 each relaxed all the atoms, at a fixed lattice. The learned potential PET-MAD, which knows no charge, relaxed 10 starts of the bare defect and 12 with the passivant, and proposed their forms. Rough neutral single points, and then the relaxed states' orbitals, suggested which charges could be stable with the Fermi level between about -1.6 and 2.4 eV on HSE06's scale below. No charge past ±4 was tried, nor past ±2 in a cell that differs from the clean one only by an O atom or an added H. r²SCAN relaxed the likeliest forms, and any that were built by rule, with the charge +1, 0 or −1 when bare and 0 with the passivant. In each charge that the passivated one held, it also relaxed any new form among the lowest two that another learned potential found from those forms and 32 or more distortions. HSE06 relaxed the lowest of them, and further starts. Each charge's lowest state was then solved again with a free spin and a search for lower electronic states. A charge counts only if it stays at the defect, and its periodic images are removed by this study's own solution of Komsa and Pasquarello's model for layered dielectrics. The single points are only of the charges that HSE06 holds. So small a cell can't show a shallow level. A layer's band edges are calculated apart, in the same functional on a k-mesh, and lined up by the potential at its inner atoms. They are the bulk material's, and lack a thin layer's confinement, though a monolayer's are those of the lone sheet. A crystal's have r²SCAN's shift from spin–orbit coupling, which nothing else has, and a glass's lie in the tails of its bands. No energy has vibrations or temperature.", "known_errors": "Against 10 measured activation energies of H₂'s reaction with dangling bonds and of the H's loss, with zero-point terms, HSE06 was 0.35 eV off on average (16% of their size). That missed our marks, but beat predicting no change between like cases. The others' mean misses were: HISS 0.36 eV (17%), r²SCAN 0.39 eV (18%). At the Si and Ge of a channel, its barriers counted from H₂ in the gas were on average 0.33 eV too low (21%), and its energies to free an H atom 0.48 eV too high (18%). Some of the measured barriers count from H₂ dissolved in the oxide, which could move that first error by 0.1 eV (6%) either way. Those are all in Si, SiGe, SiC or SiO₂, and no other material's, passivant's or step's energy was checked. r²SCAN's anharmonic X–H stretches were on average 2.6% from 12 measured ones, some of them on free surfaces. That failed our check, as it did no better between like cases than predicting no change. Against 10 measured levels of dangling bonds at Si and SiC under SiO₂, HSE06 was 0.58 eV off on average (28% of the gap). That failed our check, as it did no better between like cases than predicting no change. On Si its +1/0 levels were on average 0.31 eV too low (28%), and its 0/−1 levels 0.13 eV too high (12%). On SiC those of a C adatom over a second-layer C, which may not be the measured centre, were 2.01 eV too high (62%). Against 46 measured levels of main-group defects in bulk crystals, placed in the middle of such stacks' channels, HSE06 gave a value for 43, and was 0.13 eV off on average (7% of the gap). That missed our marks, but beat predicting no change between like cases. Against 24 measured levels of transition metals placed likewise, HSE06 was 0.18 eV off on average (13% of the gap). That passed our check. Against 9 measured levels in insulators, which are less surely assigned, HSE06 gave a value for 7, and was 0.54 eV off on average (8% of the insulator's calculated gap), mostly too low. That missed our marks, but beat predicting no change between like cases. Against 36 measured valence offsets at insulators, HSE06 was 0.73 eV off on average (36% of their size), mostly too low. That missed our marks, but beat predicting no change between like cases. HSE06's isotropic hyperfine couplings were a median of 22% from 9 measured ones. That missed our marks, but beat predicting no change between like cases. This stack's HSE06 barrier for holes from GaAs into amorphous HfO₂, as a mean over its interfaces, is 0.92 eV (38%) over the median of 3 laboratories' measurements, which span 0.8 eV. This stack's HSE06 barrier for electrons from the valence edge of GaAs into amorphous HfO₂, as a mean over its interfaces, is 1.04 eV (32%) under one laboratory's measurement. A 4×4 k-mesh moved r²SCAN's formation energies of seven defects by up to 0.03 eV (about 1%) in a stack on Si that is 12 Å wide, and a Si vacancy's by 0.18 eV (about 5%) in one of 11 Å. The search for forms had one round unless the method says two, and it can miss a lower one, above all in a glass. After one round, a harder search put some charge over 0.1 eV lower in r²SCAN in 18 of 70 random defects, by 0.55 eV on average (19% of those formation energies) and up to 1.3. After two, a third round did so in 8 of 50 others, by 0.47 eV on average (23% of those formation energies) and up to 1.0. A state with fewer than two unpaired electrons had our DFT code's light search for lower electronic states, and its standard one lowered none of 180 such states. In 139 defects, VASP's r²SCAN levels on the same structures differed by 0.02 eV on average (0.8% of the first layer's HSE06 gap). In 73 cases drawn at random, a wider search from another seed found a passivated form over 0.1 eV lower in r²SCAN for 21, by up to 3.44 eV (74% of its binding energy). In 69 cases, VASP's r²SCAN binding energy on the same structures differed by 0.03 eV on average (0.5%).", "notes": ["The passivated site is the clean stack's own, which was built round this H.", "In each charge the search preferred forms in which the passivant stays as a cap on that atom. One with other bonds can be lower.", "The lone interstitial: In HSE06's charge +1 it brings the new bonds Ga46–H218 and As57–H218. In HSE06's charge −1 it brings the new bond Ga67–H218.", "With the passivant: No other charge was run, as no form had an orbital at the defect that could take one in that range. This cell can't show a shallow level."], "conventions": "Edges, levels and orbitals count from each functional's own valence edge of GaAs, where that layer comes nearest to the bare defect, though a lone interstitial inside that layer counts from the edge at its own place. A built-in field makes that edge vary with depth, which moves any energy that changes the charge. A binding energy is what it takes to remove the passivant, and a reaction energy is negative where passivation gives energy off. An energy at an edge or at mid-gap has the Fermi level there in GaAs, and each defect in its lowest held charge. Atoms keep their numbers in the clean stack, added ones follow those, and z runs across the layers. Each near atom is at its periodic image nearest the defect, so a bond may cross the cell's edge. An IAO charge is an atom's charge in our DFT code's intrinsic atomic orbitals.", "band_edges_eV": {"HSE06": {"GaAs": {"valence": 0.0, "conduction": 1.25}, "amorphous HfO₂": {"valence": -3.11, "conduction": 2.45}}, "HISS": {"GaAs": {"valence": 0.0, "conduction": 1.62}, "amorphous HfO₂": {"valence": -3.54, "conduction": 2.82}}, "TASK": {"GaAs": {"valence": 0.0, "conduction": 1.56}, "amorphous HfO₂": {"valence": -2.75, "conduction": 2.57}}, "r²SCAN": {"GaAs": {"valence": 0.0, "conduction": 0.85}, "amorphous HfO₂": {"valence": -2.57, "conduction": 1.87}}, "G₀W₀ from HSE06, in the bulk crystal, on HSE06's scale, with no like correction to the defect's levels": {"known_error": "G₀W₀'s edges aren't shown to be better than the hybrids'. It has no vertex terms or vibrations, its gap of Si is 1.41 eV, or 26% over the 1.12 measured at room temperature, and a start from r²SCAN made seven crystals' gaps 6 to 15% narrower.", "GaAs": {"valence": -0.58, "conduction": 0.91}}}, "binding_energy_eV": {"against a free H atom": {"with both in charge 0": {"HSE06": 3.04, "HISS": 3.15, "r²SCAN": 3.1}, "at the valence edge": {"HSE06": 1.92, "HISS": 1.83, "r²SCAN": 2.29}, "at mid-gap": {"HSE06": 2.55, "HISS": 2.64, "r²SCAN": 2.71}, "at the conduction edge": {"HSE06": 2.93, "HISS": 2.94, "r²SCAN": 3.1}}, "against interstitial H, as found at one place 6.4 Å into the GaAs": {"at the valence edge, where HSE06 gives that the charge +1": {"HSE06": 0.48, "r²SCAN": 0.96}, "at mid-gap, where HSE06 gives that the charge +1": {"HSE06": 1.73, "r²SCAN": 1.81}, "at the conduction edge, where HSE06 gives that the charge −1": {"HSE06": 1.73, "r²SCAN": 1.98}}}, "reaction_energy_at_mid-gap_eV": {"exchanging atoms with H₂ molecules": {"HSE06": -0.28, "HISS": -0.38, "r²SCAN": -0.38}}, "effect on the gap of GaAs": {"bare, it has a deep level in the gap; with the passivant, it is neutral across the gap": ["HSE06", "HISS", "r²SCAN"]}, "lowest_held_charges_as_the_Fermi_level_rises_through_that_gap": {"bare": {"HSE06": ["+1", "0", "−1"], "HISS": ["+1", "0", "−1"], "TASK": ["+1", "0", "−1"], "r²SCAN": ["+1", "0"]}, "passivated": {"HSE06": ["0"], "HISS": ["0"], "r²SCAN": ["0"]}}, "charge_transition_levels_eV": {"bare": {"+1/0": {"HSE06": 1.12, "HISS": 1.32, "TASK": 0.96, "r²SCAN": 0.81}, "0/−1": {"HSE06": 1.14, "HISS": 1.41, "TASK": 1.18, "r²SCAN": 0.9}}, "passivated": "No deep level was found."}, "agreement_of_the_functionals": {"spread_of_the_binding_energy_at_mid-gap": "0.16 eV, or 6% of HSE06's binding energy", "all_give_the_reaction_with_the_elements_one_sign": true, "all_give_one_effect_on_the_gap": true}, "bare_at_mid-gap_in_HSE06": [{"charge": "+1", "net_spin_moment_mu_B": 0, "atoms": [{"atom": "Ga2", "bonds_angstrom": {"As1": 2.415, "As3": 2.427, "As14": 2.431}, "bond_angles_degrees": [114.7, 118.1, 122.4], "iao_charge": 0.27, "iao_charge_in_the_clean_stack": 0.1}], "largest_move_of_a_host_atom_angstrom": {"within 5 Å": 0.53, "beyond": 0.07}, "localised_orbitals": [{"eV": 1.67, "spin": "both", "filling": 0.0, "share_on_the_near_atoms": 0.68, "largest_shares": {"Ga2": 0.34}}], "included_correction_for_periodic_images_eV": 0.06}], "passivated_in_HSE06": [{"charge": "0", "net_spin_moment_mu_B": 0, "atoms": [{"atom": "Ga2", "bonds_angstrom": {"H104": 1.569, "As14": 2.466, "As1": 2.497, "As3": 2.508}, "bond_angles_degrees": [100.6, 103.6, 109.6, 112.3, 115.0, 116.1], "iao_charge": 0.1, "iao_charge_in_the_clean_stack": 0.1}, {"atom": "H104", "bonds_angstrom": {"Ga2": 1.569}, "iao_charge": -0.14, "iao_charge_in_the_clean_stack": -0.14}], "distances_across_the_defect_angstrom": {"Ga2–H104": 1.57}, "largest_move_of_a_host_atom_angstrom": {"within 5 Å": 0.0, "beyond": 0.0}, "included_correction_for_periodic_images_eV": 0.0, "near_atoms_angstrom": {"Ga2": [-0.53, 0.01, 0.57], "H104": [0.53, -0.01, -0.57], "As14": [0.93, 0.08, 2.56], "O209": [-0.93, 0.6, -2.52], "As3": [-2.12, -1.93, 0.44], "As1": [-2.04, 2.0, 0.58], "Hf184": [0.87, 0.42, -3.4], "O153": [1.24, -1.67, -2.88], "O118": [0.65, 2.42, -2.57], "O132": [2.57, 0.92, -2.35], "Hf214": [-1.32, 2.63, -2.08], "O167": [-1.63, -2.21, -2.69], "Ga19": [2.48, -1.85, 2.34], "Ga4": [-0.71, -3.9, 0.71], "As9": [3.68, -1.92, 0.14], "As7": [3.53, 2.34, 0.42], "Hf200": [0.06, -3.27, -2.81], "Hf170": [2.46, 3.06, -2.17], "Ga13": [-3.35, -1.8, 2.54]}}], "hydrogen's_vibrations_in_r²SCAN": {"charge": "0", "stretches_with_only_that_bond's_atoms_moving_per_cm": [{"bond": "Ga2–H104", "length_angstrom": 1.564, "with_H": {"harmonic": 1878, "anharmonic_fundamental": 1810}, "with_D": {"harmonic": 1338, "anharmonic_fundamental": 1303}}], "harmonic_modes_of_its_H_with_all_other_atoms_held_per_cm": [503, 690, 1868], "their_zero_point_energy_eV": {"H": 0.19, "D": 0.134}}, "run_times": ["r²SCAN relaxation in our DFT code, 24 runs (216 to 218 atoms): 91 to 429 s each on 16 vCPUs (AMD EPYC).", "search of the defect's forms with the learned potential PET-MAD, 4 runs (216 to 218 atoms): 151 to 339 s each on 16 vCPUs (AMD EPYC, Intel Xeon).", "r²SCAN single point with a search for lower states in our DFT code, 8 runs (216 to 218 atoms): 188 to 317 s each on 32 vCPUs (AMD EPYC, Intel Xeon).", "r²SCAN rough single points on the proposed forms in our DFT code, 8 runs (216 to 218 atoms): 103 to 288 s each on 16 vCPUs (AMD EPYC).", "r²SCAN relaxation in our DFT code, 15 runs (216 to 218 atoms): 187 to 729 s each on 32 vCPUs (AMD EPYC).", "HSE06 relaxation in our DFT code (217 atoms): 416 s on 32 vCPUs (AMD EPYC).", "HSE06 single point with a search for lower states in our DFT code, 2 runs (216 to 217 atoms): 73 to 77 s each on one H100.", "HSE06 relaxation in our DFT code, 3 runs (216 to 218 atoms): 23 to 57 s each on one H100.", "HSE06 relaxation in our DFT code, 7 runs (216 to 218 atoms): 21 to 42 s each on one H200.", "HSE06 single point with a search for lower states in our DFT code, 6 runs (216 to 218 atoms): 65 to 75 s each on one H200.", "HISS single point with a search for lower states in our DFT code, 5 runs (216 to 217 atoms): 79 to 97 s each on one H200.", "TASK single point with a search for lower states in our DFT code, 3 runs (216 atoms): 199 to 443 s each on 32 vCPUs (AMD EPYC).", "TASK single point with a search for lower states in our DFT code (217 atoms): 24 s on one H200.", "relaxations with a learned potential, and not DFT, 7 runs (217 to 218 atoms): 5 to 15 s each on one shared H100.", "r²SCAN displacements of hydrogen in our DFT code (217 atoms): 658 s on 16 vCPUs (AMD EPYC)."]}